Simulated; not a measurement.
{"formula": "C16H15CdClN2O2S", "space_group": "P-1", "property": "band gap", "method": {"name": "HSE06, without phonons or spin–orbit coupling, but for the values that name the coupling", "program": "dft", "known_error": "In our tests on 150 semiconductors to which it gave 1 to 4 eV, HSE06 missed the measured gap by 0.3 eV on average, and was up to about 1 eV too narrow in ionic ones."}, "notes": ["HSE06's band edges were sought on its k-mesh, at points where the ground state's bands lie at or near their edges, and where its own levels pointed to a narrower gap. So a place that symmetry doesn't fix is usually taken from those bands, and is only rough.", "Coordinates of k are in the reciprocal axes of the conventional cell."], "values": {"band_gap_eV": 2.6, "gap_type": "indirect", "valence_top_at": "zone-boundary point k = (0.5, 0, 0.5)", "conduction_bottom_at": "zone-boundary point k = (0, 0.5, 0.5)", "least_direct_gap_eV": 2.69, "least_direct_gap_at": "near k = (−0.13, 0.08, 0.49)", "band_gap_with_spin_orbit_eV": 2.6}, "structure": {"cell": {"a": 9.041, "b": 9.139, "c": 10.596, "alpha": 72.44, "beta": 78.63, "gamma": 83.79}, "sites": [["N", "2i", 0.143, 0.1251, 0.4588], ["N", "2i", 0.2141, 0.0309, 0.0307], ["H", "2i", 0.0141, 0.7173, 0.3321], ["H", "2i", 0.0375, 0.2197, 0.1371], ["H", "2i", 0.1351, 0.5784, -0.0282], ["H", "2i", 0.1786, 0.3979, 0.2128], ["H", "2i", 0.1634, 0.0827, 0.774], ["H", "2i", 0.1736, 0.4927, 0.3365], ["H", "2i", 0.2176, 0.0239, 0.1292], ["H", "2i", 0.3108, 0.5358, 0.188], ["H", "2i", 0.2666, 0.3158, 0.5892], ["H", "2i", 0.3154, 0.9308, 0.8824], ["H", "2i", 0.3795, 0.4787, 0.5145], ["H", "2i", 0.3177, 0.4581, 0.7321], ["H", "2i", 0.3297, 0.4591, 0.9625], ["H", "2i", 0.3964, 0.3284, 0.4361], ["H", "2i", 0.4999, 0.2725, 0.0953], ["Cd", "2i", 0.3243, 0.9387, 0.4573], ["C", "2i", -0.0018, 0.27, 0.7706], ["C", "2i", 0.027, 0.1921, 0.4416], ["C", "2i", 0.0269, 0.2343, 0.0336], ["C", "2i", 0.0714, 0.6524, 0.0284], ["C", "2i", 0.0871, 0.6312, 0.1615], ["C", "2i", 0.0983, 0.1563, 0.8306], ["C", "2i", 0.1138, 0.1395, 0.9627], ["C", "2i", 0.1929, 0.5079, 0.2285], ["C", "2i", 0.3097, 0.9323, 0.9852], ["C", "2i", 0.3761, 0.3551, 0.5315], ["C", "2i", 0.3965, 0.3784, 0.7872], ["C", "2i", 0.4014, 0.3777, 0.9194], ["C", "2i", 0.4064, 0.829, 0.0644], ["C", "2i", 0.4053, 0.8278, 0.2001], ["C", "2i", 0.4901, 0.2786, 0.7287], ["C", "2i", 0.4965, 0.2752, 0.993], ["O", "2i", 0.3142, 0.9189, 0.2552], ["O", "2i", 0.4949, 0.2731, 0.6006], ["S", "2i", 0.1311, 0.7088, 0.5833], ["Cl", "2i", 0.44, 0.8855, 0.6659]], "relaxed_in": "r²SCAN+rVV10", "starting_structure": "a measured one from the Crystallography Open Database"}, "ground_state": {"method": "r²SCAN+rVV10", "program": "dft", "energy_above_hull_meV_per_atom": 221, "band_gap_eV": 1.93, "magnetic_order": "none"}, "notes_on_the_results": {"notes": ["Spin–orbit coupling doesn't change the gap in r²SCAN on this structure, and so is taken not to change HSE06's.", "The remaining notes are on the crystal's structure and ground state.", "Its volume ends 6% smaller and its cell's b ends 6% shorter than in the measured structure from which it began. The calculation leaves out thermal and zero-point expansion."]}, "run_times": {"this_property": ["HSE06 single point with band energies (76 atoms, 12 k-points, bands at 7 k-points): 55 s on 32 vCPUs (AMD EPYC).", "r²SCAN single point, 2 runs (76 atoms): 14 s (18 k-points) and 32 s (48 k-points) on 16 vCPUs (AMD EPYC).", "r²SCAN single point with band energies, 3 runs (76 atoms, 18 k-points): from 26 s (bands at 30 k-points) to 53 s (bands at 94 k-points) on 16 vCPUs (AMD EPYC), summing to 2.1 min.", "r²SCAN+SOC single point with band energies (76 atoms, 18 k-points, with a search for the band edges over many further k-points): 51 s on 16 vCPUs (AMD EPYC).", "Together these used 89 vCPU-minutes.", "Of these, the runs added for a study of the band edges with spin–orbit coupling (methods run: r²SCAN, r²SCAN+SOC) used 59 vCPU-minutes.", "A calculation may also rest on runs that weren't added for it."]}}